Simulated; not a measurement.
{"formula": "HgAl2Se4", "space_group": "Fd-3m", "property": "infrared spectrum", "method": {"name": "r²SCAN, from the harmonic vibrations at Γ and the Born charges", "program": "dft", "known_error": "In our tests of r²SCAN on 200 measured infrared and Raman lines of 41 crystals, half of the frequencies were within 1.6% and nine in ten within 7%, soft ones worst, but no intensity was compared with a measurement."}, "notes": ["By symmetry, the optical modes are A1g + Eg + 3T2g, seen in Raman spectra alone; 4T1u, seen in infrared spectra alone; and 2A2u + 2Eu + T1g + 2T2u, seen in neither.", "Only a few kinds of bond are examined in naming a mode's motion, so it may also stretch others.", "The lines are at their harmonic, transverse frequencies. Stability away from Γ wasn't calculated. Intensities are areas, averaged over directions and for a mole of the formula as it's written. A relative one has the largest as 100, and is null where symmetry forbids the line. Only the main shares of the kinetic energy are given.", "The values leave out spin–orbit coupling.", "The remaining notes are on the crystal's structure and ground state.", "A real form can lie above another if it is made at high pressure or temperature. DFT can also misrank two forms, as r²SCAN puts rutile above anatase, and hcp Co above bcc.", "With spin–orbit coupling a gap in r²SCAN is usually too narrow, so it needn't be nearer the real one than the gap without."], "caution": "The crystal's structure or ground state is in some doubt; see the notes after the results.", "values": {"infrared_active_lines": 4, "strongest_line_cm-1": 273, "its_intensity_km_per_mol": 2441, "total_intensity_km_per_mol": 3321, "highest_polar_longitudinal_frequency_cm-1": 367, "lines": [{"frequency_cm-1": 52, "symmetry": "T1u", "relative_intensity": 3, "raman_active": false, "kinetic_energy": "Hg 50%, Se 41%"}, {"frequency_cm-1": 59, "symmetry": "T2g", "relative_intensity": null, "raman_active": true, "kinetic_energy": "Hg 90%"}, {"frequency_cm-1": 90, "symmetry": "T2u", "relative_intensity": null, "raman_active": false, "kinetic_energy": "Se 77%, Al 23%"}, {"frequency_cm-1": 111, "symmetry": "T1g", "relative_intensity": null, "raman_active": false, "kinetic_energy": "Se 100%"}, {"frequency_cm-1": 130, "symmetry": "Eg", "relative_intensity": null, "raman_active": true, "kinetic_energy": "Se 100%"}, {"frequency_cm-1": 137, "symmetry": "Eu", "relative_intensity": null, "raman_active": false, "kinetic_energy": "Se 62%, Al 38%"}, {"frequency_cm-1": 152, "symmetry": "T2g", "relative_intensity": null, "raman_active": true, "kinetic_energy": "Se 95%"}, {"frequency_cm-1": 181, "symmetry": "T1u", "relative_intensity": 12, "raman_active": false, "kinetic_energy": "Se 80%", "motion": "stretches Hg–Se"}, {"frequency_cm-1": 203, "symmetry": "T2g", "relative_intensity": null, "raman_active": true, "kinetic_energy": "Se 95%", "motion": "stretches Hg–Se"}, {"frequency_cm-1": 220, "symmetry": "Eu", "relative_intensity": null, "raman_active": false, "kinetic_energy": "Al 62%, Se 38%", "motion": "stretches Al–Se"}, {"frequency_cm-1": 223, "symmetry": "T2u", "relative_intensity": null, "raman_active": false, "kinetic_energy": "Al 77%, Se 23%", "motion": "stretches Al–Se"}, {"frequency_cm-1": 231, "symmetry": "A2u", "relative_intensity": null, "raman_active": false, "kinetic_energy": "Se 97%", "motion": "stretches Hg–Se"}, {"frequency_cm-1": 241, "symmetry": "A1g", "relative_intensity": null, "raman_active": true, "kinetic_energy": "Se 100%", "motion": "stretches Hg–Se"}, {"frequency_cm-1": 273, "symmetry": "T1u", "relative_intensity": 100, "raman_active": false, "kinetic_energy": "Al 84%, Se 16%", "motion": "stretches Al–Se"}, {"frequency_cm-1": 348, "symmetry": "T1u", "relative_intensity": 21, "raman_active": false, "kinetic_energy": "Al 92%", "motion": "stretches Al–Se"}, {"frequency_cm-1": 371, "symmetry": "A2u", "relative_intensity": null, "raman_active": false, "kinetic_energy": "Al 97%", "motion": "stretches Al–Se"}]}, "structure": {"origin_choice": 2, "cell": {"a": 10.89}, "sites": [["Hg", "8a", 0.125, 0.125, 0.125], ["Al", "16d", 0.5, 0.5, 0.5], ["Se", "32e", 0.2642, 0.2642, 0.2642]], "relaxed_in": "r²SCAN", "starting_structure": "a calculated one from the Materials Project"}, "ground_state": {"method": "r²SCAN", "program": "dft", "energy_above_hull_meV_per_atom": 55, "magnetic_order": "none"}, "notes_on_the_results": {"notes": ["The Born charges, as means over directions and each element's atoms, are 2.96 for Hg, 3.25 for Al and −2.37 for Se. A line's dipole needn't follow from the mean Born charges, since their principal values run from −2.96 to −2.07 for Se. A flat surface's strongest phonon polariton, at which the permittivity is −1, lies at 364 cm⁻¹, and most of its motion is that of lines of higher frequency than the one at 273 cm⁻¹.", "The remaining notes are on the crystal's structure and ground state.", "The crystal lies 55 meV per atom above another structure of this formula, a measured one (COD 1537368) in space group I-4.", "Without spin–orbit coupling, a narrow gap in r²SCAN of a compound of Sb, Te, Hg or Tl can be too wide as well as too narrow."]}, "run_times": {"this_property": ["r²SCAN DFPT Γ-point phonons, permittivity and Born charges with their ground state (14 atoms, 4×4×4 k-mesh, further k-points of its own for the field's response): 50 s on 16 vCPUs (Intel Xeon)."]}}